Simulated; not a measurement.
{"material": "amorphous Zn₀.₆Al₀.₄O₀.₇₃N₀.₃₁ on 4H-SiC", "family": "amorphous insulators on GaN and silicon carbide", "design": {"channel": "4H-SiC", "host": "Zn", "guest": "Al", "share": 0.4, "nitrogen": 0.3}, "what": "one periodic stack of amorphous Zn₀.₆Al₀.₄O₀.₇₃N₀.₃₁ and 4H-SiC(0001), with two interfaces", "formula": "Al26Zn39C120H24N24O54Si120", "method": "Quenched from the melt with the learned potential PET-MAD, and partly relaxed in r²SCAN with the channel's inner planes held. The barriers use this stack's line-up, HSE06 edges for the channel, and dielectric-dependent PBE0 edges for the vibrating glass. The channel is two mirrored halves, whose backs are capped with hydrogen and face each other across a gap.", "check_against_measurements": {"summary": "Barriers for holes were compared with 18 photoemission values from three groups, mostly of simple oxides on GaN. A change of insulator within one group's values was 0.63 eV off, against 1.03 eV for predicting no change, but among the metal oxides alone it was hardly better than predicting no change. Barriers for electrons failed the same check (1.6 eV off, no better than no change), and oxynitrides, the interface's own dipole and the other properties are unchecked.", "properties": {"barrier for holes": {"bar": "missed, with an error in a change of 0.63 eV, where 0.5 was allowed and predicting no change gives 1.03", "least_change_taken_as_resolved": "0.65 eV"}}, "failed": {"barrier for electrons": "an error in a change of 1.63 eV, against a bar of 0.50 and 1.60 for predicting no change"}}, "known_limit": "Against 12 measured cases on GaN and SiC, ten of this method's conduction edges were within about 0.8 eV, as often high as low. MgO's was about 3 eV too low, and that of an oxide of Al and Ti 1.5 eV too high. So a change in the barrier for electrons between insulators was no better than predicting none.", "caveats": ["By our own rule, a cell is partly crystallised if its cations' strongest Bragg peak is over half a perfect crystal's. Glassy ones have 0.15 to 0.4 of it, and some lie between.", "The hybrid's gaps of these glasses can miss those of real films by about 2 eV either way. Silica's is 9.9 eV against a measured 8.9 (Afanas'ev and Stesmans, 2000), and MgO's barriers on GaN are 2.3 eV for holes and 0.1 for electrons, against a measured 1.2 and 2.8 (Supardan and colleagues, 2019)."], "quench_ps": 13.8, "partly_crystallised": false, "strongest_bragg_peak_of_the_cations": 0.238, "barriers_ev": {"electrons": -0.189, "holes": 0.664}, "r2scan_gap_at_one_k_point_ev": 1.118, "largest_force_left_ev_angstrom": 0.095, "structure_from_learned_potential": {"lattice_angstrom": [[9.228, 5.328, 0.0], [-9.228, 5.328, 0.0], [0.0, 0.0, 47.903]], "sites_fractional": [["Si", 0.9968, 0.4961, 0.5737], ["Si", 0.1647, 0.8325, 0.5645], ["Si", 0.0018, 0.0018, 0.5711], ["Si", 0.1672, 0.3361, 0.573], ["Si", 0.3337, 0.6683, 0.5719], ["Si", 0.3331, 0.1679, 0.5708], ["Si", 0.4992, 0.4996, 0.5709], ["Si", 0.6665, 0.8324, 0.5737], ["Si", 0.5007, 0.9997, 0.5713], ["Si", 0.6664, 0.3335, 0.5727], ["Si", 0.8312, 0.6626, 0.5731], ["Si", 0.8279, 0.164, 0.5739], ["C", 0.1639, 0.6642, 0.5595], ["C", 0.3326, 0.0003, 0.5587], ["C", 0.1677, 0.169, 0.5586], ["C", 0.3327, 0.5013, 0.559], ["C", 0.5002, 0.8334, 0.559], ["C", 0.5006, 0.3331, 0.5585], ["C", 0.6666, 0.6657, 0.5593], ["C", 0.8326, 0.9997, 0.5595], ["C", 0.6652, 0.1674, 0.5592], ["C", 0.8331, 0.4981, 0.5595], ["C", 0.9975, 0.8319, 0.5589], ["C", 0.9985, 0.3322, 0.5602], ["Si", 0.1658, 0.6652, 0.5189], ["Si", 0.3337, 0.0006, 0.5185], ["Si", 0.1666, 0.1679, 0.5194], ["Si", 0.3333, 0.5001, 0.5195], ["Si", 0.501, 0.8333, 0.5197], ["Si", 0.5006, 0.3338, 0.5192], ["Si", 0.6665, 0.6665, 0.5198], ["Si", 0.8328, 0.0003, 0.52], ["Si", 0.6672, 0.1671, 0.5197], ["Si", 0.8327, 0.4989, 0.5199], ["Si", 0.9986, 0.8328, 0.5187], ["Si", 0.9992, 0.3326, 0.5202], ["C", 0.1667, 0.5, 0.5065], ["C", 0.3333, 0.8333, 0.5065], ["C", 0.1667, 1.0, 0.5065], ["C", 0.3333, 0.3333, 0.5065], ["C", 0.5, 0.6667, 0.5065], ["C", 0.5, 0.1667, 0.5065], ["C", 0.6667, 0.5, 0.5065], ["C", 0.8333, 0.8333, 0.5065], ["C", 0.6667, 1.0, 0.5065], ["C", 0.8333, 0.3333, 0.5065], ["C", 0.0, 0.6667, 0.5065], ["C", 0.0, 0.1667, 0.5065], ["Si", 0.1667, 0.5, 0.467], ["Si", 0.3333, 0.8333, 0.467], ["Si", 0.1667, 1.0, 0.467], ["Si", 0.3333, 0.3333, 0.467], ["Si", 0.5, 0.6667, 0.467], ["Si", 0.5, 0.1667, 0.467], ["Si", 0.6667, 0.5, 0.467], ["Si", 0.8333, 0.8333, 0.467], ["Si", 0.6667, 1.0, 0.467], ["Si", 0.8333, 0.3333, 0.467], ["Si", 0.0, 0.6667, 0.467], ["Si", 0.0, 0.1667, 0.467], ["C", 0.1667, 0.6667, 0.4538], ["C", 0.3333, 0.0, 0.4538], ["C", 0.1667, 0.1667, 0.4538], ["C", 0.3333, 0.5, 0.4538], ["C", 0.5, 0.8333, 0.4538], ["C", 0.5, 0.3333, 0.4538], ["C", 0.6667, 0.6667, 0.4538], ["C", 0.8333, 0.0, 0.4538], ["C", 0.6667, 0.1667, 0.4538], ["C", 0.8333, 0.5, 0.4538], ["C", 0.0, 0.8333, 0.4538], ["C", 0.0, 0.3333, 0.4538], ["Si", 0.1667, 0.6667, 0.4144], ["Si", 0.3333, 0.0, 0.4144], ["Si", 0.1667, 0.1667, 0.4144], ["Si", 0.3333, 0.5, 0.4144], ["Si", 0.5, 0.8333, 0.4144], ["Si", 0.5, 0.3333, 0.4144], ["Si", 0.6667, 0.6667, 0.4144], ["Si", 0.8333, 0.0, 0.4144], ["Si", 0.6667, 0.1667, 0.4144], ["Si", 0.8333, 0.5, 0.4144], ["Si", 0.0, 0.8333, 0.4144], ["Si", 0.0, 0.3333, 0.4144], ["C", 1.0, 0.5, 0.4014], ["C", 0.1667, 0.8333, 0.4014], ["C", 0.0, 0.0, 0.4014], ["C", 0.1667, 0.3333, 0.4014], ["C", 0.3333, 0.6667, 0.4014], ["C", 0.3333, 0.1667, 0.4014], ["C", 0.5, 0.5, 0.4014], ["C", 0.6667, 0.8333, 0.4014], ["C", 0.5, 1.0, 0.4014], ["C", 0.6667, 0.3333, 0.4014], ["C", 0.8333, 0.6667, 0.4014], ["C", 0.8333, 0.1667, 0.4014], ["Si", 1.0, 0.5, 0.3618], ["Si", 0.1667, 0.8333, 0.3618], ["Si", 0.0, 0.0, 0.3618], ["Si", 0.1667, 0.3333, 0.3618], ["Si", 0.3333, 0.6667, 0.3618], ["Si", 0.3333, 0.1667, 0.3618], ["Si", 0.5, 0.5, 0.3618], ["Si", 0.6667, 0.8333, 0.3618], ["Si", 0.5, 1.0, 0.3618], ["Si", 0.6667, 0.3333, 0.3618], ["Si", 0.8333, 0.6667, 0.3618], ["Si", 0.8333, 0.1667, 0.3618], ["C", 0.1667, 0.6667, 0.3487], ["C", 0.3333, 0.0, 0.3487], ["C", 0.1667, 0.1667, 0.3487], ["C", 0.3333, 0.5, 0.3487], ["C", 0.5, 0.8333, 0.3487], ["C", 0.5, 0.3333, 0.3487], ["C", 0.6667, 0.6667, 0.3487], ["C", 0.8333, 0.0, 0.3487], ["C", 0.6667, 0.1667, 0.3487], ["C", 0.8333, 0.5, 0.3487], ["C", 0.0, 0.8333, 0.3487], ["C", 0.0, 0.3333, 0.3487], ["H", 0.1667, 0.6667, 0.3263], ["H", 0.3333, 0.0, 0.3263], ["H", 0.1667, 0.1667, 0.3263], ["H", 0.3333, 0.5, 0.3263], ["H", 0.5, 0.8333, 0.3263], ["H", 0.5, 0.3333, 0.3263], ["H", 0.6667, 0.6667, 0.3263], ["H", 0.8333, 0.0, 0.3263], ["H", 0.6667, 0.1667, 0.3263], ["H", 0.8333, 0.5, 0.3263], ["H", 0.0, 0.8333, 0.3263], ["H", 0.0, 0.3333, 0.3263], ["Si", 0.9956, 0.5019, 0.0007], ["Si", 0.1679, 0.8369, 0.0004], ["Si", 0.9981, 0.0008, 0.0005], ["Si", 0.1639, 0.3395, 0.9992], ["Si", 0.3335, 0.6721, 0.9992], ["Si", 0.331, 0.1739, 0.997], ["Si", 0.4984, 0.5085, 0.9997], ["Si", 0.6674, 0.8382, 0.0015], ["Si", 0.5035, 0.0044, 0.9998], ["Si", 0.6541, 0.335, 0.9984], ["Si", 0.8317, 0.6683, 0.0012], ["Si", 0.8347, 0.1739, 0.001], ["C", 0.1666, 0.6698, 0.0124], ["C", 0.3351, 0.0058, 0.0112], ["C", 0.1641, 0.1703, 0.0117], ["C", 0.3302, 0.5052, 0.0127], ["C", 0.4992, 0.8365, 0.0133], ["C", 0.4931, 0.3376, 0.013], ["C", 0.6673, 0.672, 0.0135], ["C", 0.8336, 0.0039, 0.0133], ["C", 0.6652, 0.1719, 0.0128], ["C", 0.8276, 0.4997, 0.013], ["C", 0.0006, 0.8358, 0.0136], ["C", 1.0, 0.3383, 0.0136], ["Si", 0.1671, 0.6671, 0.0524], ["Si", 0.3342, 0.0019, 0.0519], ["Si", 0.1669, 0.1678, 0.052], ["Si", 0.3325, 0.5007, 0.0523], ["Si", 0.4995, 0.8337, 0.0528], ["Si", 0.4985, 0.3337, 0.0521], ["Si", 0.6666, 0.6672, 0.0528], ["Si", 0.8335, 0.0005, 0.0529], ["Si", 0.6661, 0.1679, 0.0524], ["Si", 0.8317, 0.4992, 0.0525], ["Si", 0.0002, 0.8337, 0.0529], ["Si", 0.0002, 0.3342, 0.0528], ["C", 0.1667, 0.5, 0.0656], ["C", 0.3333, 0.8333, 0.0656], ["C", 0.1667, 1.0, 0.0656], ["C", 0.3333, 0.3333, 0.0656], ["C", 0.5, 0.6667, 0.0656], ["C", 0.5, 0.1667, 0.0656], ["C", 0.6667, 0.5, 0.0656], ["C", 0.8333, 0.8333, 0.0656], ["C", 0.6667, 1.0, 0.0656], ["C", 0.8333, 0.3333, 0.0656], ["C", 0.0, 0.6667, 0.0656], ["C", 0.0, 0.1667, 0.0656], ["Si", 0.1667, 0.5, 0.1051], ["Si", 0.3333, 0.8333, 0.1051], ["Si", 0.1667, 1.0, 0.1051], ["Si", 0.3333, 0.3333, 0.1051], ["Si", 0.5, 0.6667, 0.1051], ["Si", 0.5, 0.1667, 0.1051], ["Si", 0.6667, 0.5, 0.1051], ["Si", 0.8333, 0.8333, 0.1051], ["Si", 0.6667, 1.0, 0.1051], ["Si", 0.8333, 0.3333, 0.1051], ["Si", 0.0, 0.6667, 0.1051], ["Si", 0.0, 0.1667, 0.1051], ["C", 0.1667, 0.6667, 0.1183], ["C", 0.3333, 0.0, 0.1183], ["C", 0.1667, 0.1667, 0.1183], ["C", 0.3333, 0.5, 0.1183], ["C", 0.5, 0.8333, 0.1183], ["C", 0.5, 0.3333, 0.1183], ["C", 0.6667, 0.6667, 0.1183], ["C", 0.8333, 0.0, 0.1183], ["C", 0.6667, 0.1667, 0.1183], ["C", 0.8333, 0.5, 0.1183], ["C", 0.0, 0.8333, 0.1183], ["C", 0.0, 0.3333, 0.1183], ["Si", 0.1667, 0.6667, 0.1577], ["Si", 0.3333, 0.0, 0.1577], ["Si", 0.1667, 0.1667, 0.1577], ["Si", 0.3333, 0.5, 0.1577], ["Si", 0.5, 0.8333, 0.1577], ["Si", 0.5, 0.3333, 0.1577], ["Si", 0.6667, 0.6667, 0.1577], ["Si", 0.8333, 0.0, 0.1577], ["Si", 0.6667, 0.1667, 0.1577], ["Si", 0.8333, 0.5, 0.1577], ["Si", 0.0, 0.8333, 0.1577], ["Si", 0.0, 0.3333, 0.1577], ["C", 1.0, 0.5, 0.1707], ["C", 0.1667, 0.8333, 0.1707], ["C", 0.0, 0.0, 0.1707], ["C", 0.1667, 0.3333, 0.1707], ["C", 0.3333, 0.6667, 0.1707], ["C", 0.3333, 0.1667, 0.1707], ["C", 0.5, 0.5, 0.1707], ["C", 0.6667, 0.8333, 0.1707], ["C", 0.5, 1.0, 0.1707], ["C", 0.6667, 0.3333, 0.1707], ["C", 0.8333, 0.6667, 0.1707], ["C", 0.8333, 0.1667, 0.1707], ["Si", 1.0, 0.5, 0.2102], ["Si", 0.1667, 0.8333, 0.2102], ["Si", 0.0, 0.0, 0.2102], ["Si", 0.1667, 0.3333, 0.2102], ["Si", 0.3333, 0.6667, 0.2102], ["Si", 0.3333, 0.1667, 0.2102], ["Si", 0.5, 0.5, 0.2102], ["Si", 0.6667, 0.8333, 0.2102], ["Si", 0.5, 1.0, 0.2102], ["Si", 0.6667, 0.3333, 0.2102], ["Si", 0.8333, 0.6667, 0.2102], ["Si", 0.8333, 0.1667, 0.2102], ["C", 0.1667, 0.6667, 0.2234], ["C", 0.3333, 0.0, 0.2234], ["C", 0.1667, 0.1667, 0.2234], ["C", 0.3333, 0.5, 0.2234], ["C", 0.5, 0.8333, 0.2234], ["C", 0.5, 0.3333, 0.2234], ["C", 0.6667, 0.6667, 0.2234], ["C", 0.8333, 0.0, 0.2234], ["C", 0.6667, 0.1667, 0.2234], ["C", 0.8333, 0.5, 0.2234], ["C", 0.0, 0.8333, 0.2234], ["C", 0.0, 0.3333, 0.2234], ["H", 0.1667, 0.6667, 0.2457], ["H", 0.3333, 0.0, 0.2457], ["H", 0.1667, 0.1667, 0.2457], ["H", 0.3333, 0.5, 0.2457], ["H", 0.5, 0.8333, 0.2457], ["H", 0.5, 0.3333, 0.2457], ["H", 0.6667, 0.6667, 0.2457], ["H", 0.8333, 0.0, 0.2457], ["H", 0.6667, 0.1667, 0.2457], ["H", 0.8333, 0.5, 0.2457], ["H", 0.0, 0.8333, 0.2457], ["H", 0.0, 0.3333, 0.2457], ["Al", 0.5111, 0.6872, 0.9491], ["O", 0.5042, 0.1473, 0.6652], ["N", 0.3861, 0.6309, 0.8586], ["O", 0.3481, 0.6864, 0.9635], ["O", 0.3242, 0.67, 0.6056], ["Zn", 0.1475, 0.8935, 0.887], ["N", 0.9679, 0.5317, 0.732], ["O", 0.4301, 0.2396, 0.7567], ["N", 0.7003, 0.5071, 0.7639], ["O", 0.351, 0.5526, 0.6555], ["Zn", 0.2481, 0.6168, 0.8844], ["Al", 0.8926, 0.1929, 0.6912], ["Al", 0.8061, 0.6682, 0.7885], ["O", 0.6821, 0.9285, 0.747], ["O", 0.7379, 0.2288, 0.8324], ["N", 0.1766, 0.3315, 0.6092], ["O", 0.1729, 0.827, 0.6376], ["O", 0.5776, 0.1961, 0.9071], ["Al", 0.4505, 0.4826, 0.6778], ["N", 0.4836, 0.8612, 0.6576], ["Zn", 0.2695, 0.0183, 0.8338], ["N", 0.8109, 0.8885, 0.871], ["O", 0.5411, 0.7212, 0.9131], ["O", 0.5423, 0.3178, 0.81], ["Zn", 0.4928, 0.684, 0.6272], ["O", 0.5014, 0.6247, 0.7588], ["O", 0.5003, 0.0083, 0.7155], ["Zn", 0.8857, 0.9683, 0.7409], ["O", 0.012, 0.001, 0.605], ["O", 0.8472, 0.6762, 0.9667], ["Al", 0.8106, 0.6962, 0.6774], ["Zn", 0.634, 0.743, 0.7242], ["O", 0.2547, 0.6297, 0.7788], ["Zn", 0.0129, 0.5101, 0.6941], ["Zn", 0.0789, 0.6657, 0.8315], ["N", 0.628, 0.3363, 0.963], ["Zn", 0.2543, 0.7777, 0.9357], ["N", 0.282, 0.8326, 0.8324], ["Zn", 0.1454, 0.1669, 0.9461], ["Zn", 0.1522, 0.4414, 0.6412], ["O", 0.0872, 0.1625, 0.9083], ["Al", 0.6941, 0.0208, 0.9509], ["O", 0.9035, 0.8499, 0.7705], ["N", 0.462, 0.3867, 0.9073], ["O", 0.9904, 0.5011, 0.9667], ["Zn", 0.8455, 0.6191, 0.7337], ["Al", 0.6277, 0.3756, 0.8965], ["Zn", 0.3019, 0.9754, 0.7282], ["Al", 0.7073, 0.1072, 0.8024], ["N", 0.6749, 0.1884, 0.7708], ["O", 0.0012, 0.4986, 0.6082], ["O", 0.997, 0.9825, 0.9655], ["Al", 0.4452, 0.8246, 0.8426], ["O", 0.4908, 0.0042, 0.6052], ["Al", 0.5558, 0.0272, 0.6794], ["O", 0.4548, 0.1264, 0.8559], ["O", 0.6644, 0.4284, 0.8617], ["Al", 0.9741, 0.6244, 0.9014], ["N", 0.819, 0.1585, 0.6098], ["Zn", 0.2834, 0.2233, 0.8932], ["Zn", 0.3071, 0.8294, 0.7925], ["N", 0.9883, 0.3602, 0.6674], ["Al", 0.9986, 0.9522, 0.6938], ["N", 0.9982, 0.1111, 0.7088], ["Zn", 0.1282, 0.6663, 0.7524], ["Zn", 0.6736, 0.9841, 0.6325], ["N", 0.2171, 0.8725, 0.7617], ["Zn", 0.5366, 0.5008, 0.8167], ["Zn", 0.8647, 0.3212, 0.6342], ["Zn", 0.8498, 0.3545, 0.7503], ["O", 0.7992, 0.2099, 0.7199], ["Zn", 0.4637, 0.549, 0.8875], ["O", 0.8005, 0.4943, 0.9109], ["Al", 0.927, 0.2821, 0.8341], ["O", 0.5232, 0.0026, 0.9646], ["Zn", 0.5105, 0.4418, 0.7414], ["Al", 0.079, 0.8858, 0.783], ["Zn", 0.5773, 0.7989, 0.7804], ["O", 0.639, 0.5622, 0.6644], ["N", 0.1258, 0.5947, 0.913], ["Zn", 0.1868, 0.2609, 0.7203], ["Zn", 0.8433, 0.8387, 0.6235], ["O", 0.4872, 0.4837, 0.6059], ["Al", 0.6042, 0.2777, 0.8404], ["O", 0.8343, 0.1671, 0.9672], ["N", 0.5009, 0.5307, 0.9645], ["Zn", 0.0309, 0.1091, 0.8161], ["N", 0.1834, 0.9685, 0.694], ["Al", 0.9915, 0.0639, 0.8778], ["O", 0.3429, 0.1769, 0.6052], ["Al", 0.1458, 0.8025, 0.6742], ["Zn", 0.9952, 0.1609, 0.6188], ["Zn", 0.8177, 0.6991, 0.8552], ["Zn", 0.1109, 0.4603, 0.9418], ["O", 0.4773, 0.642, 0.6995], ["O", 0.8992, 0.8748, 0.662], ["O", 0.2179, 0.6963, 0.6882], ["Zn", 0.6681, 0.5086, 0.6266], ["O", 0.1542, 0.3399, 0.9646], ["Zn", 0.7213, 0.8588, 0.8335], ["Al", 0.4813, 0.043, 0.886], ["O", 0.8978, 0.1681, 0.8033], ["Al", 0.9982, 0.8273, 0.952], ["O", 0.3245, 0.9306, 0.9061], ["O", 0.3405, 0.4383, 0.8051], ["O", 0.739, 0.0795, 0.671], ["O", 0.3927, 0.3585, 0.707], ["Al", 0.6616, 0.8838, 0.893], ["N", 0.3307, 0.1867, 0.9604], ["O", 0.2266, 0.3464, 0.756], ["O", 0.1563, 0.0537, 0.8677], ["N", 0.8366, 0.6641, 0.6084], ["O", 0.663, 0.3359, 0.6077], ["O", 0.0515, 0.4663, 0.8333], ["Al", 0.5943, 0.3078, 0.7753], ["O", 0.5445, 0.9286, 0.8724], ["O", 0.3714, 0.3186, 0.6553], ["N", 0.1629, 0.0555, 0.804], ["Zn", 0.5021, 0.1659, 0.6267], ["N", 0.6653, 0.8263, 0.6091], ["Zn", 0.4857, 0.1414, 0.9449], ["O", 0.7201, 0.021, 0.9166], ["N", 0.711, 0.6791, 0.8197], ["Al", 0.6507, 0.0759, 0.7387], ["Al", 0.477, 0.3718, 0.9477], ["O", 0.0018, 0.1935, 0.8531], ["O", 0.9839, 0.7095, 0.8005], ["O", 0.0068, 0.7917, 0.9174], ["Al", 0.3809, 0.7024, 0.6791], ["Zn", 0.2786, 0.2236, 0.781], ["O", 0.1591, 0.8347, 0.9656], ["Zn", 0.2465, 0.5028, 0.8309], ["Zn", 0.3492, 0.84, 0.6286], ["O", 0.6591, 0.8468, 0.9662], ["Al", 0.3215, 0.5141, 0.7723], ["Zn", 0.8135, 0.4764, 0.9505], ["O", 0.9535, 0.6553, 0.6713], ["N", 0.5895, 0.9094, 0.8128], ["Zn", 0.9952, 0.6632, 0.6268], ["Al", 0.3338, 0.3235, 0.621], ["O", 0.9925, 0.6952, 0.8669], ["Zn", 0.3404, 0.1599, 0.6807], ["N", 0.8301, 0.7709, 0.713]]}, "structure_after_r2scan": {"lattice_angstrom": [[9.228, 5.328, 0.0], [-9.228, 5.328, 0.0], [0.0, 0.0, 47.903]], "sites_fractional": [["Si", 0.9973, 0.494, 0.5739], ["Si", 0.1652, 0.8311, 0.5652], ["Si", 0.0025, 0.9999, 0.5714], ["Si", 0.1682, 0.3338, 0.5733], ["Si", 0.3344, 0.6663, 0.5723], ["Si", 0.3337, 0.166, 0.5709], ["Si", 0.4999, 0.498, 0.5711], ["Si", 0.6679, 0.8306, 0.5737], ["Si", 0.5012, 0.998, 0.5716], ["Si", 0.6665, 0.3317, 0.5727], ["Si", 0.8326, 0.6609, 0.5732], ["Si", 0.8294, 0.1629, 0.5742], ["C", 0.1646, 0.663, 0.5595], ["C", 0.333, 0.9983, 0.5586], ["C", 0.1681, 0.167, 0.5586], ["C", 0.3335, 0.4998, 0.5591], ["C", 0.5008, 0.832, 0.5591], ["C", 0.5009, 0.3318, 0.5584], ["C", 0.6673, 0.664, 0.5593], ["C", 0.8336, 0.9986, 0.5594], ["C", 0.6658, 0.1657, 0.5593], ["C", 0.8337, 0.4964, 0.5594], ["C", 0.9983, 0.8305, 0.5587], ["C", 0.9995, 0.3307, 0.5602], ["Si", 0.1659, 0.6654, 0.5191], ["Si", 0.3335, 0.0002, 0.5186], ["Si", 0.1667, 0.1676, 0.5195], ["Si", 0.3334, 0.4999, 0.5197], ["Si", 0.5011, 0.8331, 0.5199], ["Si", 0.5006, 0.3337, 0.5194], ["Si", 0.6665, 0.666, 0.52], ["Si", 0.833, 0.0002, 0.5202], ["Si", 0.6674, 0.1668, 0.5199], ["Si", 0.8327, 0.4985, 0.52], ["Si", 0.9989, 0.8327, 0.5188], ["Si", 0.9993, 0.3323, 0.5204], ["C", 0.1667, 0.5, 0.5065], ["C", 0.3333, 0.8333, 0.5065], ["C", 0.1667, 1.0, 0.5065], ["C", 0.3333, 0.3333, 0.5065], ["C", 0.5, 0.6667, 0.5065], ["C", 0.5, 0.1667, 0.5065], ["C", 0.6667, 0.5, 0.5065], ["C", 0.8333, 0.8333, 0.5065], ["C", 0.6667, 1.0, 0.5065], ["C", 0.8333, 0.3333, 0.5065], ["C", 0.0, 0.6667, 0.5065], ["C", 0.0, 0.1667, 0.5065], ["Si", 0.1667, 0.5, 0.467], ["Si", 0.3333, 0.8333, 0.467], ["Si", 0.1667, 1.0, 0.467], ["Si", 0.3333, 0.3333, 0.467], ["Si", 0.5, 0.6667, 0.467], ["Si", 0.5, 0.1667, 0.467], ["Si", 0.6667, 0.5, 0.467], ["Si", 0.8333, 0.8333, 0.467], ["Si", 0.6667, 1.0, 0.467], ["Si", 0.8333, 0.3333, 0.467], ["Si", 0.0, 0.6667, 0.467], ["Si", 0.0, 0.1667, 0.467], ["C", 0.1667, 0.6667, 0.4538], ["C", 0.3333, 0.0, 0.4538], ["C", 0.1667, 0.1667, 0.4538], ["C", 0.3333, 0.5, 0.4538], ["C", 0.5, 0.8333, 0.4538], ["C", 0.5, 0.3333, 0.4538], ["C", 0.6667, 0.6667, 0.4538], ["C", 0.8333, 0.0, 0.4538], ["C", 0.6667, 0.1667, 0.4538], ["C", 0.8333, 0.5, 0.4538], ["C", 0.0, 0.8333, 0.4538], ["C", 0.0, 0.3333, 0.4538], ["Si", 0.1667, 0.6667, 0.4144], ["Si", 0.3333, 0.0, 0.4144], ["Si", 0.1667, 0.1667, 0.4144], ["Si", 0.3333, 0.5, 0.4144], ["Si", 0.5, 0.8333, 0.4144], ["Si", 0.5, 0.3333, 0.4144], ["Si", 0.6667, 0.6667, 0.4144], ["Si", 0.8333, 0.0, 0.4144], ["Si", 0.6667, 0.1667, 0.4144], ["Si", 0.8333, 0.5, 0.4144], ["Si", 0.0, 0.8333, 0.4144], ["Si", 0.0, 0.3333, 0.4144], ["C", 1.0, 0.5, 0.4014], ["C", 0.1667, 0.8333, 0.4014], ["C", 0.0, 0.0, 0.4014], ["C", 0.1667, 0.3333, 0.4014], ["C", 0.3333, 0.6667, 0.4014], ["C", 0.3333, 0.1667, 0.4014], ["C", 0.5, 0.5, 0.4014], ["C", 0.6667, 0.8333, 0.4014], ["C", 0.5, 1.0, 0.4014], ["C", 0.6667, 0.3333, 0.4014], ["C", 0.8333, 0.6667, 0.4014], ["C", 0.8333, 0.1667, 0.4014], ["Si", 1.0, 0.5, 0.3618], ["Si", 0.1667, 0.8333, 0.3618], ["Si", 0.0, 0.0, 0.3618], ["Si", 0.1667, 0.3333, 0.3618], ["Si", 0.3333, 0.6667, 0.3618], ["Si", 0.3333, 0.1667, 0.3618], ["Si", 0.5, 0.5, 0.3618], ["Si", 0.6667, 0.8333, 0.3618], ["Si", 0.5, 1.0, 0.3618], ["Si", 0.6667, 0.3333, 0.3618], ["Si", 0.8333, 0.6667, 0.3618], ["Si", 0.8333, 0.1667, 0.3618], ["C", 0.1667, 0.6667, 0.3487], ["C", 0.3333, 0.0, 0.3487], ["C", 0.1667, 0.1667, 0.3487], ["C", 0.3333, 0.5, 0.3487], ["C", 0.5, 0.8333, 0.3487], ["C", 0.5, 0.3333, 0.3487], ["C", 0.6667, 0.6667, 0.3487], ["C", 0.8333, 0.0, 0.3487], ["C", 0.6667, 0.1667, 0.3487], ["C", 0.8333, 0.5, 0.3487], ["C", 0.0, 0.8333, 0.3487], ["C", 0.0, 0.3333, 0.3487], ["H", 0.1667, 0.6667, 0.3263], ["H", 0.3333, 0.0, 0.3263], ["H", 0.1667, 0.1667, 0.3263], ["H", 0.3333, 0.5, 0.3263], ["H", 0.5, 0.8333, 0.3263], ["H", 0.5, 0.3333, 0.3263], ["H", 0.6667, 0.6667, 0.3263], ["H", 0.8333, 0.0, 0.3263], ["H", 0.6667, 0.1667, 0.3263], ["H", 0.8333, 0.5, 0.3263], ["H", 0.0, 0.8333, 0.3263], ["H", 0.0, 0.3333, 0.3263], ["Si", 0.9973, 0.4997, 0.0007], ["Si", 0.1689, 0.8341, 0.0004], ["Si", 0.9987, 0.9973, 0.0003], ["Si", 0.1644, 0.3358, 0.9993], ["Si", 0.3351, 0.6696, 0.9993], ["Si", 0.3326, 0.1705, 0.9972], ["Si", 0.4988, 0.5052, 0.9998], ["Si", 0.6681, 0.8353, 0.0017], ["Si", 0.5052, 0.0015, 0.0], ["Si", 0.6559, 0.3323, 0.9988], ["Si", 0.833, 0.666, 0.001], ["Si", 0.8353, 0.1713, 0.001], ["C", 0.1679, 0.6676, 0.0126], ["C", 0.3363, 0.0029, 0.0114], ["C", 0.1649, 0.1671, 0.0118], ["C", 0.3308, 0.5022, 0.0128], ["C", 0.5003, 0.8341, 0.0135], ["C", 0.4944, 0.335, 0.0132], ["C", 0.6682, 0.6693, 0.0135], ["C", 0.8347, 0.0015, 0.0133], ["C", 0.6665, 0.1696, 0.0131], ["C", 0.8292, 0.4979, 0.0131], ["C", 0.0014, 0.8333, 0.0137], ["C", 0.0007, 0.3358, 0.0137], ["Si", 0.1672, 0.6666, 0.0524], ["Si", 0.3344, 0.0013, 0.0518], ["Si", 0.1668, 0.1672, 0.0519], ["Si", 0.3324, 0.5002, 0.0522], ["Si", 0.4996, 0.8333, 0.0528], ["Si", 0.4985, 0.3334, 0.0522], ["Si", 0.6669, 0.6669, 0.0527], ["Si", 0.8337, 0.0001, 0.0527], ["Si", 0.6664, 0.1676, 0.0524], ["Si", 0.8319, 0.4989, 0.0524], ["Si", 0.0002, 0.8333, 0.0528], ["Si", 0.0002, 0.3338, 0.0527], ["C", 0.1667, 0.5, 0.0656], ["C", 0.3333, 0.8333, 0.0656], ["C", 0.1667, 1.0, 0.0656], ["C", 0.3333, 0.3333, 0.0656], ["C", 0.5, 0.6667, 0.0656], ["C", 0.5, 0.1667, 0.0656], ["C", 0.6667, 0.5, 0.0656], ["C", 0.8333, 0.8333, 0.0656], ["C", 0.6667, 1.0, 0.0656], ["C", 0.8333, 0.3333, 0.0656], ["C", 0.0, 0.6667, 0.0656], ["C", 0.0, 0.1667, 0.0656], ["Si", 0.1667, 0.5, 0.1051], ["Si", 0.3333, 0.8333, 0.1051], ["Si", 0.1667, 1.0, 0.1051], ["Si", 0.3333, 0.3333, 0.1051], ["Si", 0.5, 0.6667, 0.1051], ["Si", 0.5, 0.1667, 0.1051], ["Si", 0.6667, 0.5, 0.1051], ["Si", 0.8333, 0.8333, 0.1051], ["Si", 0.6667, 1.0, 0.1051], ["Si", 0.8333, 0.3333, 0.1051], ["Si", 0.0, 0.6667, 0.1051], ["Si", 0.0, 0.1667, 0.1051], ["C", 0.1667, 0.6667, 0.1183], ["C", 0.3333, 0.0, 0.1183], ["C", 0.1667, 0.1667, 0.1183], ["C", 0.3333, 0.5, 0.1183], ["C", 0.5, 0.8333, 0.1183], ["C", 0.5, 0.3333, 0.1183], ["C", 0.6667, 0.6667, 0.1183], ["C", 0.8333, 0.0, 0.1183], ["C", 0.6667, 0.1667, 0.1183], ["C", 0.8333, 0.5, 0.1183], ["C", 0.0, 0.8333, 0.1183], ["C", 0.0, 0.3333, 0.1183], ["Si", 0.1667, 0.6667, 0.1577], ["Si", 0.3333, 0.0, 0.1577], ["Si", 0.1667, 0.1667, 0.1577], ["Si", 0.3333, 0.5, 0.1577], ["Si", 0.5, 0.8333, 0.1577], ["Si", 0.5, 0.3333, 0.1577], ["Si", 0.6667, 0.6667, 0.1577], ["Si", 0.8333, 0.0, 0.1577], ["Si", 0.6667, 0.1667, 0.1577], ["Si", 0.8333, 0.5, 0.1577], ["Si", 0.0, 0.8333, 0.1577], ["Si", 0.0, 0.3333, 0.1577], ["C", 1.0, 0.5, 0.1707], ["C", 0.1667, 0.8333, 0.1707], ["C", 0.0, 0.0, 0.1707], ["C", 0.1667, 0.3333, 0.1707], ["C", 0.3333, 0.6667, 0.1707], ["C", 0.3333, 0.1667, 0.1707], ["C", 0.5, 0.5, 0.1707], ["C", 0.6667, 0.8333, 0.1707], ["C", 0.5, 1.0, 0.1707], ["C", 0.6667, 0.3333, 0.1707], ["C", 0.8333, 0.6667, 0.1707], ["C", 0.8333, 0.1667, 0.1707], ["Si", 1.0, 0.5, 0.2102], ["Si", 0.1667, 0.8333, 0.2102], ["Si", 0.0, 0.0, 0.2102], ["Si", 0.1667, 0.3333, 0.2102], ["Si", 0.3333, 0.6667, 0.2102], ["Si", 0.3333, 0.1667, 0.2102], ["Si", 0.5, 0.5, 0.2102], ["Si", 0.6667, 0.8333, 0.2102], ["Si", 0.5, 1.0, 0.2102], ["Si", 0.6667, 0.3333, 0.2102], ["Si", 0.8333, 0.6667, 0.2102], ["Si", 0.8333, 0.1667, 0.2102], ["C", 0.1667, 0.6667, 0.2234], ["C", 0.3333, 0.0, 0.2234], ["C", 0.1667, 0.1667, 0.2234], ["C", 0.3333, 0.5, 0.2234], ["C", 0.5, 0.8333, 0.2234], ["C", 0.5, 0.3333, 0.2234], ["C", 0.6667, 0.6667, 0.2234], ["C", 0.8333, 0.0, 0.2234], ["C", 0.6667, 0.1667, 0.2234], ["C", 0.8333, 0.5, 0.2234], ["C", 0.0, 0.8333, 0.2234], ["C", 0.0, 0.3333, 0.2234], ["H", 0.1667, 0.6667, 0.2457], ["H", 0.3333, 0.0, 0.2457], ["H", 0.1667, 0.1667, 0.2457], ["H", 0.3333, 0.5, 0.2457], ["H", 0.5, 0.8333, 0.2457], ["H", 0.5, 0.3333, 0.2457], ["H", 0.6667, 0.6667, 0.2457], ["H", 0.8333, 0.0, 0.2457], ["H", 0.6667, 0.1667, 0.2457], ["H", 0.8333, 0.5, 0.2457], ["H", 0.0, 0.8333, 0.2457], ["H", 0.0, 0.3333, 0.2457], ["Al", 0.5139, 0.6816, 0.9493], ["O", 0.5169, 0.1416, 0.6657], ["N", 0.397, 0.617, 0.8589], ["O", 0.352, 0.6827, 0.9639], ["O", 0.3265, 0.6661, 0.606], ["Zn", 0.1607, 0.8787, 0.887], ["N", 0.9829, 0.5174, 0.7329], ["O", 0.4446, 0.2293, 0.757], ["N", 0.7158, 0.4932, 0.7644], ["O", 0.3612, 0.5451, 0.6557], ["Zn", 0.2574, 0.6054, 0.8843], ["Al", 0.9028, 0.1808, 0.6913], ["Al", 0.8229, 0.6553, 0.7889], ["O", 0.6935, 0.913, 0.7474], ["O", 0.7503, 0.2117, 0.8328], ["N", 0.1796, 0.3279, 0.6095], ["O", 0.1777, 0.8213, 0.6374], ["O", 0.5862, 0.1834, 0.9081], ["Al", 0.46, 0.474, 0.6781], ["N", 0.491, 0.8533, 0.6574], ["Zn", 0.2824, 0.0018, 0.8344], ["N", 0.8218, 0.8747, 0.8715], ["O", 0.5499, 0.7106, 0.9134], ["O", 0.5574, 0.3023, 0.8104], ["Zn", 0.4971, 0.6822, 0.6274], ["O", 0.5128, 0.6072, 0.7591], ["O", 0.5123, 0.9941, 0.7155], ["Zn", 0.8974, 0.9513, 0.7411], ["O", 0.0138, 0.9978, 0.6052], ["O", 0.8495, 0.6724, 0.9666], ["Al", 0.8201, 0.6851, 0.6777], ["Zn", 0.6447, 0.7271, 0.7247], ["O", 0.2693, 0.6128, 0.7806], ["Zn", 0.0258, 0.4984, 0.6949], ["Zn", 0.0916, 0.6484, 0.8317], ["N", 0.6295, 0.3318, 0.9634], ["Zn", 0.2549, 0.7658, 0.9365], ["N", 0.2929, 0.8161, 0.8336], ["Zn", 0.151, 0.161, 0.9461], ["Zn", 0.1613, 0.438, 0.6418], ["O", 0.0964, 0.1508, 0.9082], ["Al", 0.697, 0.0157, 0.9509], ["O", 0.9212, 0.8357, 0.7705], ["N", 0.4703, 0.3746, 0.9077], ["O", 0.9938, 0.4981, 0.9667], ["Zn", 0.8613, 0.6069, 0.7339], ["Al", 0.6355, 0.362, 0.8969], ["Zn", 0.3107, 0.9553, 0.7279], ["Al", 0.7182, 0.0905, 0.8025], ["N", 0.6863, 0.1725, 0.771], ["O", 0.0024, 0.4946, 0.6082], ["O", 0.999, 0.9769, 0.9655], ["Al", 0.4569, 0.81, 0.8433], ["O", 0.492, 0.0016, 0.6054], ["Al", 0.5671, 0.0191, 0.6795], ["O", 0.4674, 0.1106, 0.8566], ["O", 0.673, 0.4103, 0.862], ["Al", 0.981, 0.6123, 0.9015], ["N", 0.8225, 0.1571, 0.61], ["Zn", 0.2928, 0.2106, 0.8934], ["Zn", 0.3278, 0.8186, 0.7935], ["N", 0.9976, 0.3493, 0.6677], ["Al", 0.0107, 0.9422, 0.6935], ["N", 0.0091, 0.0992, 0.7089], ["Zn", 0.1418, 0.6491, 0.7544], ["Zn", 0.6793, 0.9811, 0.6324], ["N", 0.2357, 0.8579, 0.7623], ["Zn", 0.5546, 0.4869, 0.817], ["Zn", 0.8741, 0.3189, 0.6348], ["Zn", 0.8598, 0.3389, 0.7506], ["O", 0.8093, 0.1954, 0.7202], ["Zn", 0.4713, 0.536, 0.8879], ["O", 0.8076, 0.4837, 0.9112], ["Al", 0.9395, 0.2649, 0.834], ["O", 0.527, 0.9984, 0.965], ["Zn", 0.5269, 0.4286, 0.7414], ["Al", 0.096, 0.8707, 0.7832], ["Zn", 0.5874, 0.782, 0.7805], ["O", 0.648, 0.5519, 0.6648], ["N", 0.1335, 0.5843, 0.9129], ["Zn", 0.1986, 0.2482, 0.721], ["Zn", 0.8462, 0.8346, 0.6239], ["O", 0.489, 0.4812, 0.606], ["Al", 0.6166, 0.2605, 0.8408], ["O", 0.8339, 0.164, 0.9673], ["N", 0.5014, 0.5246, 0.9647], ["Zn", 0.0429, 0.0915, 0.8161], ["N", 0.1949, 0.9573, 0.6942], ["Al", 0.0032, 0.0493, 0.8778], ["O", 0.3443, 0.1736, 0.6052], ["Al", 0.1543, 0.7911, 0.674], ["Zn", 0.9979, 0.1574, 0.6195], ["Zn", 0.8338, 0.6924, 0.8555], ["Zn", 0.1105, 0.4502, 0.9419], ["O", 0.4868, 0.6333, 0.6998], ["O", 0.9085, 0.863, 0.6622], ["O", 0.2266, 0.6854, 0.6878], ["Zn", 0.6718, 0.5063, 0.6263], ["O", 0.1546, 0.3323, 0.9648], ["Zn", 0.7336, 0.8458, 0.8334], ["Al", 0.4935, 0.029, 0.8869], ["O", 0.9079, 0.1484, 0.8036], ["Al", 0.0007, 0.822, 0.9515], ["O", 0.3361, 0.9176, 0.907], ["O", 0.3575, 0.4224, 0.8057], ["O", 0.7493, 0.068, 0.671], ["O", 0.4052, 0.3486, 0.7071], ["Al", 0.6732, 0.8721, 0.8935], ["N", 0.3346, 0.182, 0.9607], ["O", 0.2356, 0.3293, 0.7569], ["O", 0.1691, 0.0401, 0.8685], ["N", 0.8406, 0.6615, 0.6084], ["O", 0.662, 0.3327, 0.6075], ["O", 0.0634, 0.4492, 0.8336], ["Al", 0.6078, 0.2937, 0.7757], ["O", 0.5558, 0.915, 0.873], ["O", 0.3784, 0.3097, 0.6553], ["N", 0.1766, 0.0391, 0.8045], ["Zn", 0.5046, 0.1631, 0.6273], ["N", 0.6691, 0.8233, 0.6091], ["Zn", 0.4865, 0.1341, 0.945], ["O", 0.7296, 0.0098, 0.917], ["N", 0.7282, 0.6675, 0.8201], ["Al", 0.6619, 0.0602, 0.7389], ["Al", 0.4817, 0.3669, 0.9481], ["O", 0.0167, 0.1784, 0.8529], ["O", 1.0, 0.6933, 0.8003], ["O", 0.015, 0.7806, 0.9173], ["Al", 0.3917, 0.6951, 0.6794], ["Zn", 0.2928, 0.2088, 0.7818], ["O", 0.1603, 0.8301, 0.9658], ["Zn", 0.2601, 0.4889, 0.8307], ["Zn", 0.3555, 0.8372, 0.6289], ["O", 0.6601, 0.8418, 0.9665], ["Al", 0.3345, 0.4965, 0.7732], ["Zn", 0.815, 0.4702, 0.9508], ["O", 0.9621, 0.6432, 0.6711], ["N", 0.5974, 0.8926, 0.813], ["Zn", 0.9978, 0.6586, 0.627], ["Al", 0.3375, 0.32, 0.6213], ["O", 0.0047, 0.6823, 0.8671], ["Zn", 0.3517, 0.1525, 0.6816], ["N", 0.8418, 0.7581, 0.7134]]}, "definitions": "The barrier for holes is the channel's valence edge less the insulator's, and that for electrons is the insulator's conduction edge less the channel's. By our own rule, the glass's valence edge passes over one filled level for every 20 anions, which in oxides usually puts it 0.2 to 0.7 eV under the highest, and with nitrogen can put it further. Its conduction edge passes over up to as many empty levels that are spread over fewer than ten atoms.", "run_times": ["r²SCAN and HSE06 on the channel's crystal (8 atoms): 8 s on 16 vCPUs (Intel Xeon).", "melt, quench and vibrations of the glass with PET-MAD, 6 runs (143 atoms): 1,953 to 4,898 s each on 4 vCPUs (AMD EPYC, Intel Xeon).", "r²SCAN relaxation of the glass in the DFT code, 6 runs (143 atoms): 219 to 388 s each on 16 vCPUs (AMD EPYC, Intel Xeon).", "levels of the glass in the DFT code, once with HSE06 and twice with dielectric-dependent PBE0, 6 runs (143 atoms): 472 to 660 s each on 16 vCPUs (AMD EPYC).", "melt and quench of the insulator on the channel with PET-MAD, 10 runs (311 atoms): 677 to 2,107 s each on 16 vCPUs (AMD EPYC, Intel Xeon).", "r²SCAN relaxation of the stack in the DFT code, 10 runs (407 atoms): 187 to 512 s each on 16 vCPUs (AMD EPYC)."]}